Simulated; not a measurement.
{"formula": "CoRuZnGa", "space_group": "I-4m2", "property": "relaxed structure and formation energy", "method": {"name": "r²SCAN", "program": "dft", "known_error": "On magnetic metals in our tests, it missed measured formation enthalpies by 0.08 eV per atom and volumes by 2% on average. Its competing phases and elements may have used any of our builds. Put on one zero, their energies agreed within 0.13 meV per atom in nine of ten, but about one magnetic run in fifty ended in another state."}, "notes": ["A learned potential took the relaxation's first steps, and DFT finished it. No distortion of lower symmetry was looked for, except any that an order of spins or orbitals brings, so the crystal may be unstable against one.", "The hull is built from a list of measured and predicted phases of these elements, in the same method. Most of those were relaxed by a learned potential and then loosely by DFT, which in a few left the potential's cell as it was.", "In our tests the cohesive energies of 22 transition metals missed by 0.4 eV per atom on average, and a compound carries its elements' errors in proportion.", "The states at the Fermi level are averaged over about 0.1 eV.", "Our list of phases has no other structure of this formula, so none was compared.", "r²SCAN puts the magnetic metals Cr, Fe and Co too low in energy beside many of their compounds, so one that has been made can seem unstable, most of all where that element is among its competing phases. In our tests, the formation energies of CoSb, Co₂P, Zr₂Co, HfCo₂, FeGe, FeSi and Cr₃Si lay about 0.1 to 0.2 eV per atom above measured ones, but those of Pt's alloys with Cr or Fe (CrPt₃, FePt, FePt₃ and Fe₃Pt) lay about as far below.", "r²SCAN can give a metal moments that are too large, or that the real one lacks, and can choose the wrong order."], "structure": {"cell": {"a": 3.979, "c": 6.559}, "sites": [["Co", "2a", 0, 0, 0], ["Ru", "2b", 0, 0, 0.5], ["Zn", "2c", 0, 0.5, 0.25], ["Ga", "2d", 0, 0.5, 0.75]], "relaxed_in": "r²SCAN", "before_relaxation": {"source": "a calculated one from the Alexandria database", "space_group": "F-43m", "cell": {"a": 5.923}, "sites": [["Co", "4a", 0, 0, 0], ["Ru", "4b", 0.5, 0.5, 0.5], ["Zn", "4c", 0.25, 0.25, 0.25], ["Ga", "4d", 0.75, 0.75, 0.75]]}}, "values": {"formation_energy_eV_per_atom": -0.112, "energy_above_hull_meV_per_atom": 111, "cohesive_energy_eV_per_atom": 3.95, "band_gap_eV": 0.0, "states_at_fermi_level_per_eV_per_atom": 0.4, "unenhanced_sommerfeld_coefficient_mJ_per_K2_per_mol_of_atoms": 0.95, "density_g_per_cm3": 9.44, "volume_Å3_per_atom": 12.98, "magnetic_order": "antiferromagnetic", "kind_of_order_is_decided_in_this_method": true, "net_moment_μB_per_formula_unit": 0.0, "dimensions_of_bonding": 3, "is_polar": false, "nearest_neighbours_Å": {"Co–Ga": 2.58, "Co–Zn": 2.58, "Ru–Zn": 2.58}, "neighbours": {"Co": "4 Zn at 2.58 Å, 4 Ga at 2.58 Å and 4 Ru at 2.81 Å [cuboctahedron]", "Ru": "4 Zn at 2.58 Å, 4 Ga at 2.58 Å and 4 Co at 2.81 Å [cuboctahedron]", "Zn": "4 Co at 2.58 Å, 4 Ru at 2.58 Å and 4 Ga at 2.81 Å [cuboctahedron]", "Ga": "4 Co at 2.58 Å, 4 Ru at 2.58 Å and 4 Zn at 2.81 Å [cuboctahedron]"}, "shortest_distances_of_other_pairs_Å": {"Co–Co": 3.98, "Ru–Ru": 3.98, "Zn–Zn": 3.98, "Ga–Ga": 3.98}, "lowest_mixture_of_other_formulas": [{"formula": "RuGa2", "space_group": "Fddd", "share_of_atoms": 0.375, "formation_energy_eV_per_atom": -0.439, "structure_is_from": "the Materials Project"}, {"formula": "RuZn3", "space_group": "I4/mmm", "share_of_atoms": 0.333, "formation_energy_eV_per_atom": -0.175, "structure_is_from": "the Materials Project"}, {"formula": "Co", "share_of_atoms": 0.25}, {"formula": "Ru", "share_of_atoms": 0.042}], "energy_above_that_mixture_meV_per_atom": 111}, "notes_on_the_results": {"notes": ["The crystal's relaxation began in space group F-43m with 4 atoms in the primitive cell, and didn't keep that symmetry.", "The formation energy is relative to ferromagnetic fcc Co (lower in r²SCAN than its usual form), hcp Ru, hcp Zn and α-Ga."]}, "run_times": {"relaxation_and_ground_state": ["The learned potential PET-OMat, first guess at the structure, which DFT may not use (4 atoms): 7 s on 4 vCPUs (Intel Xeon).", "r²SCAN single point, 11 runs: from 6 s (4 atoms, 9×9×9 k-mesh, light settings) to 66 s (16 atoms, 216 k-points, spin-polarised, light settings) on 4 vCPUs (Intel Xeon), summing to 5.0 min.", "r²SCAN relaxation (4 atoms, 9×9×9 k-mesh, spin-polarised, 5 steps): 13 s on 4 vCPUs (Intel Xeon).", "r²SCAN relaxation, 7 runs (spin-polarised): from 8 s (8 atoms, 392 k-points, 5 steps) to 23 s (16 atoms, 200 k-points, 5 steps) on 16 vCPUs (AMD EPYC), summing to 1.7 min.", "r²SCAN single point with band energies (8 atoms, 810 k-points, bands at 205 k-points, spin-polarised): 19 s on 16 vCPUs (AMD EPYC).", "Together these used 53 vCPU-minutes."]}}